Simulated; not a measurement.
{"formula": "Fr2AgScBr6", "space_group": "Fm-3m", "property": "band gap under pressure", "method": {"name": "r²SCAN+rVV10, from cells of slightly less and more volume with the shape and atoms relaxed, at 0 K", "program": "dft", "known_error": "In our tests of r²SCAN on nine mostly stiff crystals without moments, the gap's dE/d ln V was on average 1.0 eV from the measured one and its dE/dP 7 meV per GPa, though a soft crystal's error per GPa can be many times that."}, "notes": ["The slopes leave out spin–orbit coupling, which can change them.", "The remaining notes are on the crystal's structure and ground state.", "Nearly all the compounds of Fr from which the hull is built are copies of like elements' compounds, so a missing competing phase is likelier than usual.", "r²SCAN+rVV10 puts Cu's and Ag's filled d levels too high, so such a compound's gap is typically 1 to 2 eV too narrow, and can close."], "caution": "Some of these results are doubtful; see the notes after them.", "structure": {"cell": {"a": 10.96}, "sites": [["Fr", "8c", 0.25, 0.25, 0.25], ["Ag", "4a", 0, 0, 0], ["Sc", "4b", 0.5, 0.5, 0.5], ["Br", "24e", 0.2583, 0, 0]], "relaxed_in": "r²SCAN+rVV10", "starting_structure": "a guess, made by putting other elements into another crystal's structure, with its cell estimated from like compounds, by learned potentials and a fit to DFT's volumes"}, "values": {"gap_slope_with_pressure_meV_per_GPa": null, "gap_slope_with_log_volume_eV": null, "least_direct_gap_slope_with_log_volume_eV": 1.07, "hydrostatic_bulk_modulus_GPa": 29.5}, "ground_state": {"method": "r²SCAN+rVV10", "program": "dft", "energy_above_hull_meV_per_atom": 0, "band_gap_eV": 3.19, "band_gap_with_spin_orbit_eV": 3.09, "magnetic_order": "none"}, "notes_on_the_results": {"notes": ["With 2% less and more volume (steps of 0.02 in ln V), and the shape and atoms relaxed, the pressure changes by +0.62 and −0.56 GPa, which is a bulk modulus of 29.5 GPa.", "The r²SCAN+rVV10 gap changes by −24 meV when squeezed and by +10 meV when stretched. Those make no single slope. The squeezed side alone gives a dE/d ln V of 1.18 eV and the stretched side 0.52, and neither counts as a result.", "The least direct gap changes by −21 meV when squeezed and by +21 meV when stretched, so its dE/d ln V is 1.07 eV and its dE/dP is −36.2 meV per GPa."]}, "run_times": {"this_property": ["r²SCAN+rVV10 relaxation in a fixed cell, 3 runs (10 atoms, 5×5×5 k-mesh): from 13 s (1 step) to 23 s (3 steps) on 16 vCPUs (Intel Xeon), summing to 58 s.", "r²SCAN+rVV10 single point with band energies, 3 runs (10 atoms, 3×3×3 k-mesh, bands at 10 k-points): 31 s each on 4 vCPUs (Intel Xeon), summing to 93 s.", "Together these used 22 vCPU-minutes."]}}